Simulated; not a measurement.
{"formula": "SrFe2P2", "space_group": "I4/mmm", "property": "phonon-limited electrical resistivity", "method": {"name": "An attempt at harmonic phonons and their coupling to the electrons by linear response in r²SCAN, without spin–orbit coupling, and then at the Boltzmann equation, whose result our own script scales to the converged plasma energy", "program": "dft", "known_error": "In our tests it gave 0.35 to 1.6 times the measured resistivities of 37 compounds, and typically 0.85 times."}, "notes": ["The DFT code relaxed the crystal again in r²SCAN, where its volume is 7.9% smaller, its cell's proportions change by 3% and its atoms move by up to 0.11 Å. Linear response gave its harmonic phonons and their coupling to the electrons, on a mesh that stands for a supercell 11 Å wide. The electrons' smearing of 0.4 eV, with which the phonons were calculated, can hide a weak charge-density wave. For the sums over the Fermi surface, the phonons and their coupling were interpolated onto a much denser mesh.", "Spin fluctuations are left out, and if they are strong here they would add to the resistivity.", "The remaining notes are on the crystal's structure and ground state.", "In square sheets of Fe in tetrahedra, r²SCAN gives moments that are too large, and often a gap. Real crystals with such sheets are mostly metals, with smaller moments or, as in FeSe and LiFeAs, no magnetic order.", "r²SCAN can give a metal moments that are too large, or that the real one lacks, and can choose the wrong order."], "caution": "Some of these results are doubtful; see the notes after them.", "values": {"resistivity_300K_microohm_cm": null}, "structure": {"cell": {"a": 3.847, "c": 11.981}, "sites": [["Sr", "2a", 0, 0, 0], ["Fe", "4d", 0, 0.5, 0.25], ["P", "4e", 0, 0, 0.3536]], "relaxed_in": "r²SCAN", "starting_structure": "a calculated one from the Materials Project"}, "ground_state": {"method": "r²SCAN", "program": "dft", "energy_above_hull_meV_per_atom": 0, "magnetic_order": "antiferromagnetic"}, "notes_on_the_results": {"notes": ["No value is given. The ground state has moments, which a run in PBEsol didn't keep, and this calculation is of the crystal without them.", "The run for the linear response has 3.7 times as many states at the Fermi level as the ground state's, so its coupling could be that of another state. Relaxed again, its volume is 7.9% smaller, its cell's proportions change by 3% and its atoms move by up to 0.11 Å. The run's numbers follow all the same. They may be far off.", "By the Boltzmann equation, phonons give a perfect crystal 21.2 μΩ cm at 300 K, as the inverse of its mean conductivity. It is 19.9 in the plane of a and b, and 24.3 along c.", "Carriers, in r²SCAN: a plasma energy of 3.41 eV, 0.51 states per eV per atom at the Fermi level, and a root mean square speed of 0.38 × 10⁶ m/s. The plasma energy is a root mean square over directions. It is 3.64 in the plane of a and b, and 2.89 along c.", "Scattering: λ = 0.23, and λ_tr = 0.26 with each collision counted by how much it turns the current. Half of λ_tr comes from phonons under 22.6 meV. The lifetime, by Drude's formula, is 19.9 fs.", "In μΩ cm, the resistivity is 1207 λ_tr over the square of the plasma energy in eV, times 0.90 for how fully 300 K excites the phonons, and times 0.87 for the rest: the current favours the states that scatter least, and the bands change within kT of the Fermi level. With only the temperature and the phonons' excitation changed, as in Ziman's formula, it rises by 0.402% per K at 300 K, and falls to 2.29 μΩ cm at 77 K, where that formula errs high. Half of the resistivity at 77 K comes from phonons under 17.8 meV.", "The mean free path, weighted by the current, is 8.99 nm. A square wire 8 nm wide along a, the best of three directions at right angles, would have 36.5 μΩ cm, if its walls scatter every electron diffusely. Wires in other directions may differ: in our two tests on cubic metals, they gave up to 7% more in NiAl, and about twice as much in ReO₃.", "By Drude's formula, the resistivity is scaled from the plasma energy on the Fermi surface's mesh to the converged one. The mean free path isn't scaled, and its change with the mesh isn't given. With an eighth of the points on the mesh for the Fermi surface, the resistivity comes out within 1%, and the wire's differs by under 1%. The full mesh's density of states is within 3% of the converged one. The phonons' own mesh wasn't refined. The phonons were calculated directly at none of the wavevectors that would double the primitive cell, so an instability there could be missed.", "The remaining notes are on the crystal's structure and ground state.", "In its magnetic order, a distortion strains the crystal by up to 1.6%, which is averaged out in the structure that is given."]}, "run_times": {"this_property": ["r²SCAN single point, 2 runs (5 atoms): 5 s (100 k-points) and 8 s (972 k-points) on 4 vCPUs (Intel Xeon).", "r²SCAN relaxation (5 atoms, 400 k-points, 6 steps): 12 s on 4 vCPUs (Intel Xeon).", "r²SCAN DFPT electron–phonon coupling with its ground state, Boltzmann resistivity and Eliashberg equations (5 atoms, 9×9×9 k-mesh, 3×3×3 q-mesh, 22×22×22 fine k- and q-mesh): 34 min on 60 vCPUs (Intel Xeon).", "Together these used 34 vCPU-hours."]}}